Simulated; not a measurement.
{"formula": "SrBi6V4O20", "space_group": "P-1", "property": "Seebeck coefficient against doping and temperature", "of": {"carriers": "holes"}, "method": {"name": "Boltzmann equation at a constant relaxation time, on r²SCAN's bands with spin–orbit coupling", "program": "The DFT code and BoltzTraP2 26.3.1", "known_error": "In our only tests with gaps over 1 eV in r²SCAN, on three oxides and TiCoSb, whose gaps reach 2.2 eV, it fell short of all 14 measured coefficients, typically by a third. Our checks add no k-points between the lines that a note describes, so a value can occasionally be off by several times what they show, above all where many bands cross near an edge, as in a supercell."}, "notes": ["Each mass is that of one parabolic band with as many holes and the same conductivity or Seebeck coefficient.", "The values without an axis are for grains of all orientations side by side. In so low a symmetry the axes are the conductivity's principal ones, which are found anew at each doping and temperature.", "While one sign of carrier conducts, the coefficient depends on how the relaxation time changes with energy, and not on its length. The second set of values has scattering in proportion to the density of states, which in doped crystals missed measurements by more, nearly always falling short, and sometimes had the wrong sign.", "The highest power factor is sought among the dopings of 10¹⁷ to 10²¹ per cm³ that give the coefficient the carriers' own sign, and leave the Fermi level within 0.5 eV of the gap.", "Doping only moves the Fermi level in the static crystal's bands, which is crude at 10²¹ per cm³. Phonon drag and polarons are left out, and whether the crystal can be so doped or so heated isn't calculated.", "The remaining notes are on the crystal's structure and ground state.", "With spin–orbit coupling a gap in r²SCAN is usually too narrow, so it needn't be nearer the real one than the gap without."], "caution": "The crystal's structure or ground state is in some doubt; see the notes after the results.", "values": {"net_doping_per_cm3": [1e+18, 1e+19, 1e+20, 1e+21], "seebeck_coefficient_microvolt_per_K": {"300 K": [688, 490, 292, 91], "600 K": [724, 526, 326, 119], "900 K": [748, 550, 351, 148]}, "seebeck_coefficient_with_scattering_by_density_of_states_microvolt_per_K": {"300 K": [665, 467, 271, 83], "600 K": [722, 523, 325, 126], "900 K": [751, 553, 354, 155]}, "seebeck_coefficient_by_axis_microvolt_per_K": {"best conducting": {"300 K": [689, 490, 292, 88], "600 K": [722, 523, 324, 116], "900 K": [745, 547, 348, 145]}, "second": {"300 K": [682, 483, 286, 98], "600 K": [727, 529, 330, 125], "900 K": [750, 551, 352, 149]}, "third": {"300 K": [704, 506, 306, 95], "600 K": [733, 534, 335, 127], "900 K": [762, 564, 365, 166]}}, "conductivity_over_relaxation_time_1e18_per_ohm_m_s": {"300 K": [0.0075, 0.075, 0.74, 6.3], "600 K": [0.0055, 0.055, 0.54, 4.5], "900 K": [0.0042, 0.042, 0.42, 3.5]}, "conductivity_over_relaxation_time_by_axis_1e18_per_ohm_m_s": {"best conducting": {"300 K": [0.015, 0.15, 1.5, 13], "600 K": [0.011, 0.11, 1.1, 8.8], "900 K": [0.0082, 0.081, 0.8, 6.8]}, "second": {"300 K": [0.0056, 0.056, 0.55, 4.5], "600 K": [0.0041, 0.041, 0.4, 3.4], "900 K": [0.0032, 0.032, 0.31, 2.7]}, "third": {"300 K": [0.0021, 0.021, 0.21, 1.9], "600 K": [0.0017, 0.017, 0.16, 1.4], "900 K": [0.0013, 0.013, 0.13, 1.2]}}, "fermi_level_below_the_valence_band_top_eV": {"300 K": [-0.15, -0.09, -0.03, 0.05], "600 K": [-0.35, -0.23, -0.11, 0.03], "900 K": [-0.56, -0.38, -0.2, 0.0]}, "conductivity_mass_in_electron_masses": {"300 K": [3.7, 3.8, 3.8, 4.4], "600 K": [5.1, 5.1, 5.2, 6.2], "900 K": [6.7, 6.7, 6.8, 7.9]}, "seebeck_mass_in_electron_masses": {"300 K": [4.5, 4.5, 4.4, 3.2], "600 K": [3.0, 3.0, 2.9, 2.2], "900 K": [2.4, 2.4, 2.4, 2.0]}, "highest_power_factor_over_relaxation_time_1e10_W_per_m_K2_s": {"300 K": 8.4, "600 K": 8.6, "900 K": 8.6}, "doping_at_that_power_factor_per_cm3": {"300 K": 4e+20, "600 K": 4e+20, "900 K": 6e+20}, "seebeck_coefficient_at_that_power_factor_microvolt_per_K": {"300 K": 182, "600 K": 198, "900 K": 196}, "gap_of_these_bands_eV": 2.98}, "structure": {"cell": {"a": 7.149, "b": 7.95, "c": 9.384, "alpha": 106.65, "beta": 93.75, "gamma": 112.68}, "sites": [["Sr", "1a", 0, 0, 0], ["Bi", "2i", 0.2008, 0.7104, 0.6705], ["Bi", "2i", 0.3438, 0.1264, 0.519], ["Bi", "2i", 0.4235, 0.7913, 0.0713], ["V", "2i", 0.0533, 0.275, 0.7596], ["V", "2i", 0.3446, 0.3945, 0.2607], ["O", "2i", 0.0529, 0.791, 0.4258], ["O", "2i", 0.1059, 0.2439, 0.2741], ["O", "2i", 0.1296, 0.8314, 0.1447], ["O", "2i", 0.1692, 0.5254, 0.837], ["O", "2i", 0.2318, 0.1804, 0.7575], ["O", "2i", 0.3345, 0.9097, 0.8959], ["O", "2i", 0.3541, 0.3048, 0.0751], ["O", "2i", 0.3745, 0.6313, 0.3143], ["O", "2i", 0.4453, 0.9636, 0.6281], ["O", "2i", 0.4691, 0.6257, 0.6305]], "relaxed_in": "r²SCAN", "starting_structure": "a calculated one from the Materials Project"}, "ground_state": {"method": "r²SCAN", "program": "dft", "energy_above_hull_meV_per_atom": 0, "magnetic_order": "none"}, "notes_on_the_results": {"notes": ["The bands have a gap of 2.98 eV, against a gap of 3.16 eV without spin–orbit coupling.", "Within 0.3 eV of their top, the valence bands have maxima at the zone-boundary point k = (0, 0.5, 0) (one valley), at a point near k = (0.02, 0.25, −0.48) (2 valleys, 0.21 eV lower) and at the zone-boundary point k = (0.5, 0, 0) (one valley, 0.24 eV lower). Here k is in the reciprocal axes of the conventional cell. Valleys with a barrier of under 15 meV between them count as one. Where two bands cross, the interpolation can make the crossing look like a valley.", "The sums count the calculated bands' states within 1.2 eV of the band edges, with BoltzTraP2's limit on the Fermi function's argument (fd._FD_XMAX) set to 60. For the second set, our script finds the mean squared velocity at each energy in bins of 0.005 meV, on up to eight randomly shifted k-meshes.", "BoltzTraP2 interpolated the bands from 1,019 k-points that symmetry leaves distinct, and misses further points near the edges by about 1 meV. The crystal's lattice planes lie up to 8.8 Å apart, so each k-point near a band edge was put on a line of 16 across the zone, at right angles to those planes. As a check, the sums were repeated with lines of half as many, and with a Fourier series that is smoother from one line to the next, each time with other random shifts. That changes the given tables of Seebeck coefficients and conductivities by 1% or less, with a coefficient's size taken as at least 86 μV/K and at most 500.", "The remaining notes are on the crystal's structure and ground state.", "The ground state's band edges weren't searched for again with spin–orbit coupling, so its gap with that may be too wide.", "Without spin–orbit coupling, a wide gap in r²SCAN of an oxide of Bi is typically within about 10% of the measured edge of absorption."]}, "run_times": {"this_property": ["r²SCAN+SOC single point with band energies, 2 runs (31 atoms, 24 k-points): 59 s (bands at 51 k-points) and 2.8 min (bands at 126 k-points) on 16 vCPUs (AMD EPYC).", "r²SCAN+SOC single point with band energies, 7 runs (31 atoms, 24 k-points): from 5.1 min to 15 min (both of those: bands at 127 k-points) on 16 vCPUs (Intel Xeon), summing to 66 min.", "BoltzTraP2, band interpolation and Boltzmann transport, 3 runs (31 atoms, 23 bands): from 14 s (511 irreducible k-points) to 23 s (1,019 irreducible k-points) on 4 vCPUs (AMD EPYC), summing to 59 s.", "BoltzTraP2, band interpolation and search for valleys (31 atoms, 23 bands, 137 irreducible k-points): 2 s on 4 vCPUs (AMD EPYC).", "Together these used 19 vCPU-hours."]}}